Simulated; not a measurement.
{"molecule": "Hf(NH2)3(NMe2)", "what": "How triamido(dimethylamido)hafnium ionises, takes up an electron and breaks into ions, in the gas", "formula": "C2H12HfN4", "ligands": {"NH2": "amido", "NMe2": "dimethylamido"}, "about": "Each species is calculated as one molecule in vacuum, in its lowest form found. Molecules are chosen to fill series, and some have never been made.", "series": ["The ions of M(NH2)3(NMe2), in the gas", "The ions of Hf(NMe2)X3, in the gas", "The ions of Hf(NH2)3X, in the gas", "The ions of Hf(NH2)ₙ(NMe2), in the gas", "The ions of Hf(NH2)₄₋ₙ(NMe2)ₙ, in the gas", "Ions by the loss of NH2 from M(NH2)3(NMe2), in the gas", "Ions by the loss of X from Hf(NMe2)X3, in the gas", "Ions by the loss of NH2 from Hf(NH2)3X, in the gas", "Ions by the loss of NH2 from Hf(NH2)ₙ(NMe2), in the gas", "Ions by the loss of NH2 from Hf(NH2)₄₋ₙ(NMe2)ₙ, in the gas", "Ions by the loss of NMe2 from M(NH2)3(NMe2), in the gas", "Ions by the loss of NMe2 from Hf(NMe2)X3, in the gas", "Ions by the loss of X from Hf(NH2)3X, in the gas", "Ions by the loss of NMe2 from Hf(NH2)ₙ(NMe2), in the gas", "Ions by the loss of NMe2 from Hf(NH2)₄₋ₙ(NMe2)ₙ, in the gas"], "method": {"program": "PySCF 2.15.1, with density fitting. Our own code converges most of its orbitals, by direct minimisation, moves the atoms, and does some of its sums in a faster order.", "structures": "Relaxed in ωB97X-D3(BJ) and def2-TZVP (def2-SVP on C and H past 12 atoms), with core potentials beyond Kr, and with diffuse s and p functions for an anion. Differences of its forces gave the harmonic vibrations. Hirshfeld's charges and spins rest on spherical, spin-restricted Hartree–Fock atoms in their ground configurations, with fractional fillings.", "search": "A neutral's shapes, conformers and spins were searched with the learned potential OrbMol-v2, and then with DFT. Each ion was relaxed in its likely spins, first in def2-SVP, from the neutral's structure, from forms that the potential proposed and, with up to 8 atoms, from stretched and bent ones. NMe2⁺ also started with a hydrogen moved on to the radical's N, O or S. An ion is given in the lowest form that any start reached, even if its bonds changed. Other isomers weren't searched for, and may lie lower.", "energies": "Differences of single points on those structures, with all electrons and scalar relativity (X2C), in x2c-TZVPPall with diffuse s, p and d functions (on H, x2c-TZVPall with a diffuse s). Each electronic state is the lowest found in ωB97X-D3(BJ), and the other methods start from it. Open shells are unrestricted, and so is a singlet where that was found to lower it. The main method is ωB97M-V, whose VV10 term is added after convergence, and B2GP-PLYP is a double hybrid. Each species has the spin that is lowest in ωB97M-V, unless all three other functionals put another lower. PBE0, and r²SCAN more so, tend to spread a hole or an extra electron too widely, which makes such ions too stable. An anion counts only if it holds its electron, in ωB97M-V and at its own structure, since the energy of one that doesn't depends on the basis.", "CCSD(T)": "On BHandHLYP's determinant of the same state, in x2c-QZVPPall with diffuse s to f functions (on H, x2c-TZVPPall with diffuse s and p). The empty orbitals are cut to the natural ones with fillings over about 10⁻⁴, and MP2 adds the rest. The valence is correlated, with the outer core of groups 1 to 12 and the filled d shell of groups 13 and 14. It isn't extrapolated to a complete basis.", "shared_terms": "Every method's value includes the same spin–orbit shift, from two-component X2C with Boettger's screening, in a split-valence basis, with 30% exact and 70% non-collinear Slater exchange, whose spin part is scaled where a transition metal's spin would otherwise change. In tests that scaling itself lowered a state by up to 0.14 eV (2% of an ionisation energy), and which states had it isn't recorded. The shift can also miss much of a degenerate level's lowering, which matters most in small radicals of heavy metals. Adiabatic values and thresholds are for 0 K, with the same unscaled zero-point energies. Vertical ones have none. An affinity is positive where the anion lies below the neutral.", "neutrals_whose_search_was_refined_in_PBE0-D3(BJ)_in_dft": ["Hf(NH2)3(NMe2)", "Hf(NH2)2(NMe2)", "NH2", "Hf(NH2)3", "NMe2"]}, "checks_against_measurements": ["On 24 measured vertical ionisation energies of transition metals' compounds (d⁰ and d¹⁰ halides and oxides, metallocenes and two carbonyls), ωB97M-V is off by a mean of 0.22 eV (2.3%), which passes the limit of 5% that was set beforehand, as do its trends. It had no case like this one, so this counts as unchecked.", "On 23 measured adiabatic ionisation energies of transition metals' compounds (small oxides, carbonyls, Cp compounds and three monofluorides), ωB97M-V is off by a mean of 0.22 eV (2.9%), which passes the limit of 5% that was set beforehand, as do its trends. It had no case like this one, so this counts as unchecked.", "On 16 measured thresholds of dissociative ionisation (of halomethanes, three hydrides and three carbonyls), ωB97M-V is off by a mean of 0.25 eV (2.1%), which passes the limit of 3% that was set beforehand, as do its trends. It had no case like this one, so this counts as unchecked.", "Vertical affinities and the other thresholds have no check of their own."], "check_of_the_search": "120 of these molecules, of up to 25 atoms, were drawn at random and calculated again from other starts, with twice the search. Of 63 main-group ones, 59 kept their ionisation energies and adiabatic affinity within 0.05 eV (about 0.5% of an ionisation energy), and in 1 a value changed by over 0.2 eV or only one search found the ion. Of 57 with a transition metal, 54 kept their ionisation energies and adiabatic affinity within 0.05 eV (about 0.5% of an ionisation energy), and in none a value changed by over 0.2 eV or only one search found the ion.", "check_in_a_second_code": "Psi4 1.11 repeated ωB97M-V's single points for 56 small molecules drawn at random, from its own first guess and with no search for the electronic state. Of 99 adiabatic ionisation energies and affinities, 88 agree within 0.02 eV (about 0.2% of an ionisation energy, or 1% of an affinity), and 9 differ by over 0.1 eV. In 8 of those Psi4's total energies are the higher, as they would be if it stopped in a higher state. The median difference is 0.3 meV. ", "ionisation": {"vertical_ionisation_energy": {"eV": {"ωB97M-V": 8.01, "PBE0-D3(BJ)": 7.79, "r²SCAN-D4": 7.58, "B2GP-PLYP-D3(BJ)": 8.03, "CCSD(T)": 8.13}, "agreement": "They agree on its sign, and span 0.55 eV (7% of ωB97M-V's).", "of_which_eV": {"spin–orbit": 0.0}}, "adiabatic_ionisation_energy": {"eV": {"ωB97M-V": 7.21, "PBE0-D3(BJ)": 7.02, "r²SCAN-D4": 6.93, "B2GP-PLYP-D3(BJ)": 7.21, "CCSD(T)": 7.31}, "agreement": "They agree on its sign, and span 0.38 eV (5% of ωB97M-V's).", "of_which_eV": {"zero-point": -0.01, "spin–orbit": 0.01}}, "the_ion's_relaxation_from_the_neutral's_structure_in_ωB97M-V_eV": -0.8, "the_orbital_that_is_emptied_in_ωB97M-V": {"percent_on": {"N 2p": 70, "H 1s": 18, "Hf 5d": 7}, "rms_radius_Å": 1.6, "without_that_electron_it_is_a": "doublet"}}, "attachment": {"notes": ["At the neutral's structure, Hf(NH2)3(NMe2)⁻ isn't bound in these calculations, so no vertical affinity is given.", "No form of Hf(NH2)3(NMe2)⁻ was found that holds its electron and lies less than 1 eV above Hf(NH2)3(NMe2), in ωB97X-D3(BJ) and without zero-point energy."]}, "breaking": {"a_threshold_is": "The least energy that an electron has to bring, for two parts at rest in their lowest forms. An ion can appear later than that, since no barrier or rate of breaking is calculated, and attachment happens only at the molecule's resonances, which aren't calculated either. A negative threshold means that the step gives out energy. To break a bond into neutrals or an ion pair, an electron usually has to excite the molecule first, which can take several eV more than the energy given. Only the breaks that are listed were calculated, and another, such as one within a ligand or the loss of H2 or HX, may need less.", "breaks": [{"parts": [{"species": "Hf(NH2)2(NMe2)", "name": "diamido(dimethylamido)hafnium", "spins": {"Hf(NH2)2(NMe2)": "doublet", "Hf(NH2)2(NMe2)⁺": "singlet", "Hf(NH2)2(NMe2)⁻": "singlet"}, "in_ωB97M-V_eV": {"adiabatic ionisation energy": 5.57, "adiabatic electron affinity": 0.21}}, {"species": "NH2", "name": "amino radical", "spins": {"NH2": "doublet", "NH2⁺": "triplet", "NH2⁻": "singlet"}, "in_ωB97M-V_eV": {"adiabatic ionisation energy": 11.11, "adiabatic electron affinity": 0.67}}], "thresholds": [{"bond dissociation energy at 0 K": "Hf(NH2)3(NMe2) → Hf(NH2)2(NMe2) + NH2", "eV": {"ωB97M-V": 4.62, "PBE0-D3(BJ)": 4.4, "r²SCAN-D4": 4.34, "B2GP-PLYP-D3(BJ)": 4.58, "CCSD(T)": 4.54}, "agreement": "They agree on its sign, and span 0.28 eV (6% of ωB97M-V's).", "of_which_eV": {"zero-point": -0.17, "spin–orbit": 0.04}}, {"dissociative ionisation": "e⁻ + Hf(NH2)3(NMe2) → Hf(NH2)2(NMe2)⁺ + NH2 + 2 e⁻", "eV": {"ωB97M-V": 10.19, "PBE0-D3(BJ)": 10.0, "r²SCAN-D4": 9.98, "B2GP-PLYP-D3(BJ)": 10.13, "CCSD(T)": 10.18}, "agreement": "They agree on its sign, and span 0.21 eV (2% of ωB97M-V's).", "of_which_eV": {"zero-point": -0.09, "spin–orbit": 0.01}, "dissociation_energy_of_Hf(NH2)3(NMe2)⁺_into_these_in_ωB97M-V_eV": 2.98}, {"dissociative ionisation": "e⁻ + Hf(NH2)3(NMe2) → Hf(NH2)2(NMe2) + NH2⁺ + 2 e⁻", "eV": {"ωB97M-V": 15.73, "PBE0-D3(BJ)": 15.5, "r²SCAN-D4": 15.42, "B2GP-PLYP-D3(BJ)": 15.66, "CCSD(T)": 15.66}, "agreement": "They agree on its sign, and span 0.31 eV (2% of ωB97M-V's).", "of_which_eV": {"zero-point": -0.23, "spin–orbit": 0.04}, "dissociation_energy_of_Hf(NH2)3(NMe2)⁺_into_these_in_ωB97M-V_eV": 8.52}, {"dissociative attachment": "e⁻ + Hf(NH2)3(NMe2) → Hf(NH2)2(NMe2)⁻ + NH2", "eV": {"ωB97M-V": 4.42, "PBE0-D3(BJ)": 4.25, "r²SCAN-D4": 4.24, "B2GP-PLYP-D3(BJ)": 4.28, "CCSD(T)": 4.12}, "agreement": "They agree on its sign, and span 0.30 eV (7% of ωB97M-V's).", "of_which_eV": {"zero-point": -0.24, "spin–orbit": 0.04}}, {"dissociative attachment": "e⁻ + Hf(NH2)3(NMe2) → Hf(NH2)2(NMe2) + NH2⁻", "eV": {"ωB97M-V": 3.95, "PBE0-D3(BJ)": 3.86, "r²SCAN-D4": 3.81, "B2GP-PLYP-D3(BJ)": 3.93, "CCSD(T)": 3.82}, "agreement": "They agree on its sign, and span 0.14 eV (4% of ωB97M-V's).", "of_which_eV": {"zero-point": -0.18, "spin–orbit": 0.04}}, {"ion pair": "e⁻ + Hf(NH2)3(NMe2) → Hf(NH2)2(NMe2)⁺ + NH2⁻ + e⁻", "eV": {"ωB97M-V": 9.52, "PBE0-D3(BJ)": 9.46, "r²SCAN-D4": 9.44, "B2GP-PLYP-D3(BJ)": 9.49, "CCSD(T)": 9.45}, "agreement": "They agree on its sign, and span 0.08 eV (1% of ωB97M-V's).", "of_which_eV": {"zero-point": -0.1, "spin–orbit": 0.01}}]}, {"parts": [{"species": "Hf(NH2)3", "name": "triamidohafnium", "spins": {"Hf(NH2)3": "doublet", "Hf(NH2)3⁺": "singlet", "Hf(NH2)3⁻": "singlet"}, "in_ωB97M-V_eV": {"adiabatic ionisation energy": 5.76, "adiabatic electron affinity": 0.2}}, {"species": "NMe2", "name": "dimethylaminyl radical", "spins": {"NMe2": "doublet", "NMe2⁺": "singlet", "NMe2⁻": "singlet"}, "in_ωB97M-V_eV": {"adiabatic ionisation energy, to NMe2⁺ (rearranged)": 5.76, "adiabatic electron affinity": 0.47}, "notes": ["NMe2⁺ has 1 stretched or broken C–H bond (1.97 Å) and 1 new N–H contact at a bonding distance (1.02 Å).", "In the search's def2-SVP, the lowest form with the neutral's bonds is a triplet 3.2 eV higher, which may not be a minimum."]}], "thresholds": [{"bond dissociation energy at 0 K": "Hf(NH2)3(NMe2) → Hf(NH2)3 + NMe2", "eV": {"ωB97M-V": 4.07, "PBE0-D3(BJ)": 3.87, "r²SCAN-D4": 3.78, "B2GP-PLYP-D3(BJ)": 4.14, "CCSD(T)": 4.09}, "agreement": "They agree on its sign, and span 0.36 eV (9% of ωB97M-V's).", "of_which_eV": {"zero-point": -0.13, "spin–orbit": 0.04}}, {"dissociative ionisation": "e⁻ + Hf(NH2)3(NMe2) → Hf(NH2)3⁺ + NMe2 + 2 e⁻", "eV": {"ωB97M-V": 9.83, "PBE0-D3(BJ)": 9.66, "r²SCAN-D4": 9.62, "B2GP-PLYP-D3(BJ)": 9.92, "CCSD(T)": 9.94}, "agreement": "They agree on its sign, and span 0.32 eV (3% of ωB97M-V's).", "of_which_eV": {"zero-point": -0.04, "spin–orbit": 0.01}, "dissociation_energy_of_Hf(NH2)3(NMe2)⁺_into_these_in_ωB97M-V_eV": 2.62}, {"dissociative ionisation": "e⁻ + Hf(NH2)3(NMe2) → Hf(NH2)3 + NMe2⁺ (rearranged) + 2 e⁻", "eV": {"ωB97M-V": 9.83, "PBE0-D3(BJ)": 9.76, "r²SCAN-D4": 9.77, "B2GP-PLYP-D3(BJ)": 9.87, "CCSD(T)": 9.82}, "agreement": "They agree on its sign, and span 0.11 eV (1% of ωB97M-V's).", "of_which_eV": {"zero-point": 0.02, "spin–orbit": 0.04}, "dissociation_energy_of_Hf(NH2)3(NMe2)⁺_into_these_in_ωB97M-V_eV": 2.62}, {"dissociative attachment": "e⁻ + Hf(NH2)3(NMe2) → Hf(NH2)3⁻ + NMe2", "eV": {"ωB97M-V": 3.87, "PBE0-D3(BJ)": 3.72, "r²SCAN-D4": 3.7, "B2GP-PLYP-D3(BJ)": 3.82, "CCSD(T)": 3.66}, "agreement": "They agree on its sign, and span 0.21 eV (5% of ωB97M-V's).", "of_which_eV": {"zero-point": -0.2, "spin–orbit": 0.03}}, {"dissociative attachment": "e⁻ + Hf(NH2)3(NMe2) → Hf(NH2)3 + NMe2⁻", "eV": {"ωB97M-V": 3.6, "PBE0-D3(BJ)": 3.47, "r²SCAN-D4": 3.38, "B2GP-PLYP-D3(BJ)": 3.68, "CCSD(T)": 3.58}, "agreement": "They agree on its sign, and span 0.30 eV (8% of ωB97M-V's).", "of_which_eV": {"zero-point": -0.21, "spin–orbit": 0.04}}, {"ion pair": "e⁻ + Hf(NH2)3(NMe2) → Hf(NH2)3⁺ + NMe2⁻ + e⁻", "eV": {"ωB97M-V": 9.37, "PBE0-D3(BJ)": 9.26, "r²SCAN-D4": 9.22, "B2GP-PLYP-D3(BJ)": 9.46, "CCSD(T)": 9.43}, "agreement": "They agree on its sign, and span 0.24 eV (3% of ωB97M-V's).", "of_which_eV": {"zero-point": -0.12, "spin–orbit": 0.01}}]}], "notes": ["In ωB97M-V the lowest dissociative ionisation here is e⁻ + Hf(NH2)3(NMe2) → Hf(NH2)3 + NMe2⁺ (rearranged) + 2 e⁻, at 9.83 eV. Another is lower in PBE0-D3(BJ) and r²SCAN-D4.", "Of the thresholds given, the lowest whose ion keeps its own bonds is e⁻ + Hf(NH2)3(NMe2) → Hf(NH2)3⁺ + NMe2 + 2 e⁻, at 9.83 eV.", "In ωB97M-V the lowest dissociative attachment here is e⁻ + Hf(NH2)3(NMe2) → Hf(NH2)3 + NMe2⁻, at 3.60 eV. It's the lowest in the other methods too."]}, "structures": [{"species": "Hf(NH2)3(NMe2)", "spin": "singlet", "in_ωB97X-D3(BJ)": {"parts": [{"part": "Hf", "count": 1, "Hirshfeld_charge_e": 0.75}, {"part": "NH2", "count": 3, "distances_Å": {"Hf–N": 2.052}, "Hirshfeld_charge_e": -0.19}, {"part": "NMe2", "count": 1, "distances_Å": {"Hf–N": 2.033}, "Hirshfeld_charge_e": -0.15}], "angles_degrees": {"N–Hf–N": [107, 108, 109, 110, 111, 112]}, "zero_point_energy_eV": 4.214, "atoms_Å": "Hf 0.000 0.000 0.000; N -0.038 -1.218 1.651; H 0.170 -0.942 2.601; H -0.191 -2.218 1.632; N 0.985 -0.974 -1.525; H 0.736 -0.992 -2.505; H 1.815 -1.539 -1.401; N 0.923 1.764 0.523; H 1.912 1.968 0.472; H 0.436 2.614 0.776; C -1.877 1.262 -1.812; N -1.886 0.470 -0.595; C -3.214 0.179 -0.104; H -2.365 2.247 -1.675; H -2.382 0.747 -2.653; H -0.837 1.467 -2.136; H -3.154 -0.422 0.815; H -3.811 -0.389 -0.845; H -3.777 1.105 0.130"}}, {"species": "Hf(NH2)3(NMe2)⁺", "spin": "doublet", "⟨S²⟩_in_ωB97M-V": 0.76, "starts_relaxed": {"by the learned potential": 36, "by DFT": 2}, "in_ωB97X-D3(BJ)": {"parts": [{"part": "Hf", "count": 1, "Hirshfeld_charge_e": 0.88, "Hirshfeld_spin": 0.01}, {"part": "NH2", "count": 3, "distances_Å": {"Hf–N": 2.011}, "Hirshfeld_charge_e": -0.1, "Hirshfeld_spin": 0.03}, {"part": "NMe2", "count": 1, "distances_Å": {"Hf–N": 2.249}, "Hirshfeld_charge_e": 0.42, "Hirshfeld_spin": 0.94}], "angles_degrees": {"N–Hf–N": [101, 102, 104, 115, 116]}, "zero_point_energy_eV": 4.204, "atoms_Å": "Hf 0.000 0.000 0.000; N 0.158 0.854 1.814; H 0.957 0.780 2.435; H -0.577 1.334 2.323; N -1.881 -0.284 -0.654; H -2.723 0.135 -0.274; H -2.168 -0.962 -1.352; N 1.298 -1.487 -0.387; H 1.162 -2.240 -1.054; H 2.135 -1.702 0.145; C 1.794 1.614 -2.265; N 0.688 1.667 -1.343; C -0.027 2.918 -1.305; H 2.513 2.420 -2.030; H 1.428 1.803 -3.292; H 2.294 0.640 -2.219; H -0.402 3.168 -2.314; H -0.870 2.872 -0.603; H 0.659 3.728 -0.996"}}], "run_times": ["ωB97X-D3(BJ) relaxations of a neutral species, with its vibrations, and its single points in four functionals and with spin–orbit coupling, and its ions at that structure, its Hartree–Fock orbitals and its dipole in small fields, in PySCF, 2 runs (16 to 19 atoms): 993 to 1,235 s each on 8 vCPUs (AMD EPYC).", "CCSD(T) in a quadruple-zeta basis, in PySCF, 3 runs (19 atoms): 1,023 to 8,783 s each on 32 vCPUs (AMD EPYC, Intel Xeon).", "search over the ions' shapes, conformers and spins, with the learned potential OrbMol-v2, 5 runs (3 to 19 atoms): 16 to 197 s each on 4 vCPUs (AMD EPYC).", "ωB97X-D3(BJ) relaxations of a cation, with its vibrations, and its single points in four functionals and with spin–orbit coupling, in PySCF, 2 runs (16 to 19 atoms): 851 to 1,367 s each on 8 vCPUs (AMD EPYC).", "ωB97X-D3(BJ) relaxations of an anion, in PySCF (19 atoms): 1,587 s on 8 vCPUs (AMD EPYC).", "CCSD(T) in a quadruple-zeta basis, in PySCF, 12 runs (10 to 16 atoms): 115 to 5,741 s each on 16 vCPUs (AMD EPYC).", "ωB97X-D3(BJ) relaxations of an anion, with its vibrations, and its single points in four functionals and with spin–orbit coupling, in PySCF (16 atoms): 1,416 s on 8 vCPUs (AMD EPYC).", "ωB97X-D3(BJ) relaxations of a neutral species, with its vibrations, and its single points in four functionals and with spin–orbit coupling, and its ions at that structure, its Hartree–Fock orbitals and its dipole in small fields, in PySCF, 3 runs (3 to 10 atoms): 36 to 1,112 s each on 4 vCPUs (AMD EPYC, Intel Xeon).", "CCSD(T) in a quadruple-zeta basis, in PySCF, 6 runs (3 to 9 atoms): 9 to 250 s each on 4 vCPUs (AMD EPYC, Intel Xeon).", "ωB97X-D3(BJ) relaxations of a cation, with its vibrations, and its single points in four functionals and with spin–orbit coupling, in PySCF, 3 runs (3 to 10 atoms): 22 to 587 s each on 4 vCPUs (AMD EPYC, Intel Xeon).", "ωB97X-D3(BJ) relaxations of an anion, with its vibrations, and its single points in four functionals and with spin–orbit coupling, in PySCF, 3 runs (3 to 10 atoms): 26 to 929 s each on 4 vCPUs (AMD EPYC)."]}